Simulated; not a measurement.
{"fragment": "SiCl2", "formula": "SiCl2", "face": "CsCl-type RuSi(110)", "about": "Part of a network of reactions for the thermal atomic layer deposition of RuSi on itself. The slab was cut from the crystal at rev-vdW-DF2's lattice (a = 2.931 Å), and is 6.3 Å thick, with its lowest 50% of atoms held and Ru and Si outermost. In rev-vdW-DF2 it had the lowest surface energy of 8 endings of 5 low-index faces that aren't polar, each in its smallest cell, at chemical potentials midway between those of the film's equilibria with its two neighbouring solids. In rev-vdW-DF2's tests of this slab with Cl, CO and an adatom, a finer k-mesh than the energies' moved an energy of adsorption by up to 0.03 eV (1.5%), a wider cell (where the site was the same) by 0.02 eV (1.1%), and more held layers by 0.04 eV (2.2%), where the percentages are of those energies' mean size. The film is taken to be this form of the crystal, though it may grow in another, or be amorphous.", "method": "Plane-wave PAW DFT. rev-vdW-DF2 made the structures and vibrations, from starts that learned potentials proposed, and r²SCAN+rVV10, optB88-vdW and RPBE are single points on those structures. optB88-vdW is close kin to rev-vdW-DF2, so their agreement shows little, and RPBE has no dispersion, so it binds large fragments too weakly. A star marks what is adsorbed. Each fragment is alone in its cell on a clean face, where a film that grows is crowded and rough. Energies are electronic, with no zero-point energy unless they say so. The slab is Ru32Si32, with its lowest 32 atoms held, in a cell of 0.97 nm² by 22.5 Å, with a dipole correction. Its k-mesh is 2×2 shifted for structures and 3×3 for energies, which are extrapolated from a Gaussian smearing of 0.2 eV. Each energy had a search for lower electronic states. rev-vdW-DF2's also tested for a magnet, and the other methods have spin only where it found one. Free molecules and solids were relaxed in rev-vdW-DF2 too, in cells and meshes of their own, and each method has one cutoff for them and the slab. Atoms count as bonded within 1.22 times the sum of their covalent radii plus 0.1 Å, and hollows of different stacking aren't told apart. Wavenumbers are with the slab held still, so by the reduced mass the stretch of a bond to one of its atoms is too low, by up to about half where that atom is much the lighter.", "search": "The learned potential PET-MAD relaxed 112 starts, which were made by docking it at random sites. It then tried 64 changes to the lowest. Another learned potential relaxed 144 more starts. DFT relaxed 6 of the proposed structures.", "known_errors": ["Against 9 binding energies of H, O and small molecules on Ru, Rh and Ir, derived from measurements, the mean absolute error was 0.33 eV (29% of the mean size) in rev-vdW-DF2, 0.49 (43%) in r²SCAN+rVV10, 0.33 (29%) in optB88-vdW and 0.29 (25%) in RPBE. In rev-vdW-DF2, all of them were too strong. RPBE's error is mostly that of NH₃ and two alkanes, which it binds too weakly or not at all. In rev-vdW-DF2, 7 differences between them of over 0.2 eV (0.61 on average) were 25% off, and 100% had the right sign. So rev-vdW-DF2 missed our pass mark (0.2 eV and 25%, with differences under 50% off and 85% right in sign). Trends between faces are barely tested. No measured case had a halogen, a precursor or a large ligand, or was on Mo or a compound.", "A random 75 early fragments were searched again, about three times as hard and from another seed. In rev-vdW-DF2 that found a state over 0.1 eV lower (3% of a mean formation energy) in 6 of them, by at most 0.8 eV. The larger ones among them had had about 50 to 65 starts on PET-MAD, where later ones have 112."], "adsorption_energy_eV": {"reaction": "SiCl2(g) → SiCl2*", "rev-vdW-DF2": -2.54, "r²SCAN+rVV10": -2.88, "optB88-vdW": -2.48, "RPBE": -1.82, "range": "1.06 eV, 44% of their mean size (0.40 eV without RPBE)", "signs": "agree"}, "formation_energy_eV": {"reaction": "2 HCl(g) + SiH4(g) → SiCl2* + 3 H2(g)", "rev-vdW-DF2": -2.74, "r²SCAN+rVV10": -2.79, "optB88-vdW": -2.73, "RPBE": -1.9, "range": "0.89 eV, 35% of their mean size (0.06 eV without RPBE)", "signs": "agree"}, "desorption": {"about": "Whole, by detailed balance with an ideal gas, assuming that every collision sticks with no barrier, on 15 sites a nm². It may react sooner. The adsorbate's atoms vibrate harmonically on a rigid slab, with imaginary modes and those under 50 cm⁻¹ raised to that, which understates the entropy of what is loosely bound.", "°C": [200, 300, 400], "rev-vdW-DF2_zero_point_change_on_adsorbing_eV": 0.04, "free_energy_of_adsorption_at_10_Pa_eV": {"rev-vdW-DF2": [-1.24, -0.98, -0.73], "r²SCAN+rVV10": [-1.57, -1.32, -1.07], "optB88-vdW": [-1.17, -0.92, -0.66], "RPBE": [-0.51, -0.26, 0.0]}, "log10_rate_constant_per_s": {"rev-vdW-DF2": [-9.3, -4.8, -1.6], "r²SCAN+rVV10": [-12.9, -7.7, -4.1], "optB88-vdW": [-8.6, -4.2, -1.1], "RPBE": [-1.5, 1.6, 3.8], "range": [11.4, 9.3, 7.9], "range_without_RPBE": [4.3, 3.5, 3.0]}}, "in_rev-vdW-DF2": {"bonded": "Si to 2 Ru and 2 Si", "bonds_to_the_slab_Å": {"Si2–Ru(s)": [2.42, 2.42], "Si2–Si(s)": [2.91, 2.91]}, "own_bonds_Å": {"Cl1–Si2": 2.09, "Si2–Cl3": 2.09}, "bader_charge_e": 0.1, "bader_charges_e": {"Cl1": -0.72, "Si2": 1.55, "Cl3": -0.72}, "work_function_eV": {"clean": 5.14, "with_it": 5.55}, "d_band_centre_of_the_bonded_atoms_when_clean_eV": -1.33, "largest_move_of_a_slab_atom_Å": 0.11, "wavenumbers_cm-1": "45 53 67 126 138 191 239 486 505", "poses_and_their_eV_above_it_on_the_structures_mesh": [["Si to 2 Ru and 2 Si", 0.0], ["Si to 1 Ru", 0.35]], "structure_Å": "Cl1 0.00 0.00 3.22; Si2 1.32 -0.94 1.88; Cl3 2.64 -1.87 3.22; Si(s) -0.44 0.31 -0.08; Si(s) 3.07 -2.17 -0.08; Ru(s) 0.48 -2.11 -0.06; Ru(s) 2.15 0.25 -0.06"}, "run_times": ["a search for a fragment's poses with the learned potential PET-MAD (67 atoms): 342 s on 16 vCPUs (AMD EPYC).", "relaxations with a learned potential, and not DFT (67 atoms): 14 s on one shared H100.", "rev-vdW-DF2 relaxation of a slab, 7 runs (64 to 67 atoms): 22 to 167 s each on 16 vCPUs (AMD EPYC).", "rev-vdW-DF2 single point on a slab, with a search for lower electronic states, 3 runs (64 to 67 atoms): 13 to 161 s each on 16 vCPUs (AMD EPYC).", "r²SCAN+rVV10 single point on a slab, with a search for lower electronic states, 2 runs (64 to 67 atoms): 57 to 161 s each on 16 vCPUs (AMD EPYC).", "optB88-vdW single point on a slab, with a search for lower electronic states, 2 runs (64 to 67 atoms): 25 to 29 s each on 16 vCPUs (AMD EPYC).", "RPBE single point on a slab, with a search for lower electronic states, 2 runs (64 to 67 atoms): 15 to 44 s each on 16 vCPUs (AMD EPYC).", "rev-vdW-DF2 force constants of an adsorbate by finite differences in the DFT code (67 atoms): 169 s on 16 vCPUs (AMD EPYC)."]}